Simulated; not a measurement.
{"property": "core-level binding energies and their shifts (XPS)", "surface": "bare CoSi₂(111), ending in a Si–Co–Si trilayer", "species": "NiCp2 (bis(cyclopentadienyl)nickel), adsorbed whole. Its Ni is bonded to 1 Co and 1 Si of the surface; 1 of its C is bonded to 1 Co and 1 Si of the surface; 1 of its H is bonded to 1 Co of the surface. Within the adsorbate 4 Ni–C bonds opened.", "structure_from": "r²SCAN+rVV10 in our DFT code relaxed it, after a search with a learned potential. It's the lowest structure found in which the adsorbate stays whole, and its reactions, which may lead lower, weren't searched for. In that functional it lies at -1.37 eV from the clean slab and the free adsorbate.", "series": ["Core levels after adsorption of the compounds MCp2 on bare CoSi₂(111), ending in a Si–Co–Si trilayer, changing the central atom M", "Core levels after adsorption of NiCp2 on bare silicides and aluminides, changing the compound"], "slab": "The slab was cut from the bulk crystal, with 3 Si–Co–Si trilayers. The lowest is held at the bulk's places. Here its cell has 54 Si, 27 Co, Ni, 10 C and 10 H in all, on 1.10 nm², which makes 0.91 of the added species per nm².", "definition": "A binding energy is the energy that takes one electron out of that atom's core shell, with the other electrons relaxed and the nuclei held, as in the main line of an X-ray photoelectron spectrum (XPS). It counts from the Fermi level. For a shift from a gas, the clean face's work function is added. A shift is this line less the other, so that a positive one is a higher binding energy. Its initial-state part is the change in the depth of the shell's Kohn–Sham level without a hole, and its final-state part is the rest, which is negative where the hole is better screened. Satellites, multiplets and vibrations are left out.", "method": "Plane-wave PAW DFT in VASP 6.6.1, in r²SCAN, RPBE and PBEsol, all on that one structure, with a cutoff of 450 eV, real-space projectors, Gaussian smearing of 0.15 eV, a shifted 3×3 mesh, and the Coulomb kernel cut off across the vacuum. The PAW files are Si_GW, Co, Ni, C and H. Each energy is the difference of two self-consistent total energies, with and without the hole (ΔSCF). The hole is spherical and has no spin, and the rest of the core is frozen. The runs have no spin. The electron goes to the Fermi level. Our own classical correction, for a charge and its mirror image with the calculated dipole, takes out the repulsion of the hole's periodic images. Charges are Bader's, from critic2, and count the hole's own. They're only a rough guide to a shift, since a hole makes its atom's basin swell, and the border between two atoms of one element moves easily. So a species' gain of Bader electrons overstates what the hole draws from the slab, most of all where its atom is bonded to the surface. A bond here is a distance within about 0.4 Å of the sum of two covalent radii.", "scale": "The calculation gives only differences, so each functional is made to match one measured line of each element, which no shift depends on: Ni 2p3/2 at 852.8 eV from the Fermi level in NiAl (as given by Hsu et al., 1988); C 1s at 290.84 eV in CH4 gas (as given by Wang and Chong, 2025); Co 2p3/2 at 778.06 eV from the Fermi level in CoTe₂ (as given by Shelke et al., 2025); Si 2p3/2 at 107.1 eV in SiH4 gas (our estimate from the 107.3 eV that Ozaki et al., 2016 give for Si 2p, which we take for the doublet's centre).", "known_errors": "Our lab check was on faces of metals, clean and with atoms or small molecules. r²SCAN missed 19 measured shifts of the substrate's own top atoms by 0.07 eV on average, or 20% of their mean size (RPBE by 0.06 eV and PBEsol by 0.06 eV), and by 0.1 at most, and had the right sign in 15 of the 15 of 0.2 eV or more. It missed 34 binding energies by 0.20 eV on average, or 0.05% (RPBE by 0.26 eV and PBEsol by 0.27 eV), and by 0.7 at most. In a change of those from one species or surface to another it missed by 0.29 eV, or 23% of the changes' mean size. That met our own marks. It had no case like this one, with such a species on this sort of substrate, so these values' errors may be larger. A transition metal's own line in a compound is less sure: r²SCAN missed 6 measured shifts of Ti, Cr, Fe and Co between gases by 0.45 eV on average, or 18% (HSE06 by 0.30 eV). The scale of Ni and Co is set in a metallic crystal, and carries over to other materials less well. On such scales r²SCAN's binding energies of gases were off from measurements by -0.1 to +0.1 eV for Sn, -1.2 to -0.3 eV for Ti, -1.1 to -0.3 eV for Cr, +0.3 to +0.4 eV for Fe and +0.2 to +0.9 eV for Co (at most 0.3%), and no other element was tested. A distance between such a line and another element's has that error too, and shifts between like compounds should be surer. On the molecules by which we chose the PAW files, r²SCAN's shifts differed on average from those of all-electron PySCF, whose whole core relaxes, by 0.08 eV for Ni (8%; 3 molecules; 0.23 eV in the final-state part alone), 0.05 eV for C (1%; 10 molecules; 0.03 eV in the final-state part alone), 0.04 eV for Co (5%; 2 molecules; 0.17 eV in the final-state part alone) and 0.18 eV for Si (7%; 6 molecules; 0.11 eV in the final-state part alone). In tests on Al, Cu or Ru, a line moved by 0.02 eV on average and 0.07 at most with the holes twice as far apart, at the same coverage (6 holes, in PBEsol); by 0.01 eV on average and 0.02 at most with a finer k-mesh (6 holes, in PBEsol); by 0.04 eV on average and 0.14 at most with a cutoff of 600 eV and exact projectors (6 holes, in r²SCAN). At the top of a tall species the holes' distance moved one by 0.11 eV. No thicker slab of a metal was tested. No shift of a surface species from a free molecule was checked against measurements, and such a one also has the error of the face's vacuum level. The lines are for this coverage, and include the field of the species in the other cells. In three PBEsol tests outside metals, a quarter of the coverage moved a line by 0.14 to 0.37 eV, or 14 to 27% of the species' change to the vacuum level. A line also depends on its structure: bonds 0.02 Å shorter moved one molecule's Hf 4f by 0.22 eV.", "doubts_on_the_structure": ["It counts as whole, but has 4 Ni–C bonds stretched by over 18%, and so has gone part of the way to a reaction."], "substrate": {"about": "Its own lines are of a hole in a supercell of 81 atoms of the bulk crystal, at the slab's calculated lattice. The scales' crystals have lattices of their own, so even a pure metal's line can differ a little from the one that sets its scale.", "binding_energy_eV": {"Co 2p3/2": {"r²SCAN": 778.54, "RPBE": 778.61, "PBEsol": 778.59}, "Si 2p3/2": {"r²SCAN": 99.39, "RPBE": 99.5, "PBEsol": 99.58}}, "clean_face's_work_function_eV": {"r²SCAN": 5.29, "RPBE": 5.06, "PBEsol": 5.2}, "work_function_with_the_species_in_r²SCAN_eV": 3.92}, "lines": [{"line": "Ni 2p3/2", "atom": "Ni1", "which_is": "Ni in NiCp2, bonded to 6 C, and to Si and Co of the surface", "atoms_like_it_with_itself": 1, "bond_lengths_ang": {"C": [2.05, 2.05, 2.1, 2.12, 2.15, 2.16], "surface Si": [2.3], "surface Co": [2.77]}, "height_over_the_clean_face's_outermost_heavy_atom_ang": 2.0, "binding_energy_eV": {"r²SCAN": 852.94, "RPBE": 852.88, "PBEsol": 852.9}, "shifts": [{"from": "free Ni(CO)4's Ni bonded to 4 C", "eV": {"r²SCAN": -3.58, "RPBE": -3.7, "PBEsol": -3.67}, "initial-state_part_in_r²SCAN_eV": -0.7, "final-state_part_in_r²SCAN_eV": -2.88}], "in_r²SCAN": {"bader_charge_without_and_with_the_hole_e": [0.35, 0.48], "species'_gain_of_bader_electrons_with_the_hole": 0.94, "correction_for_the_hole's_images_already_included_eV": 0.0}}, {"line": "C 1s", "atom": "C2", "which_is": "C in NiCp2, bonded to H and 2 C, and to Si and Co of the surface", "atoms_like_it_with_itself": 1, "bond_lengths_ang": {"H": [1.18], "C": [1.46, 1.48], "surface Si": [2.0], "surface Co": [2.19]}, "height_over_the_clean_face's_outermost_heavy_atom_ang": 1.5, "binding_energy_eV": {"r²SCAN": 284.41, "RPBE": 284.44, "PBEsol": 284.55}, "shifts": [{"from": "free CH4's C bonded to 4 H", "eV": {"r²SCAN": -1.14, "RPBE": -1.35, "PBEsol": -1.09}, "initial-state_part_in_r²SCAN_eV": 2.97, "final-state_part_in_r²SCAN_eV": -4.11}], "in_r²SCAN": {"bader_charge_without_and_with_the_hole_e": [-0.58, -1.36], "species'_gain_of_bader_electrons_with_the_hole": 0.71, "correction_for_the_hole's_images_already_included_eV": 0.0}}, {"line": "C 1s", "atom": "C3", "which_is": "C in NiCp2, bonded to H, 2 C and Ni", "atoms_like_it_with_itself": 6, "bond_lengths_ang": {"H": [1.08], "C": [1.4, 1.43], "Ni": [2.15]}, "height_over_the_clean_face's_outermost_heavy_atom_ang": 3.1, "binding_energy_eV": {"r²SCAN": 284.28, "RPBE": 284.28, "PBEsol": 284.37}, "shifts": [{"from": "free CH4's C bonded to 4 H", "eV": {"r²SCAN": -1.27, "RPBE": -1.5, "PBEsol": -1.27}, "initial-state_part_in_r²SCAN_eV": 2.58, "final-state_part_in_r²SCAN_eV": -3.85}], "in_r²SCAN": {"bader_charge_without_and_with_the_hole_e": [-0.1, -1.26], "species'_gain_of_bader_electrons_with_the_hole": 0.73, "range_of_the_like_atoms'_initial-state_shifts_from_this_one_eV": [-0.14, 0.19], "correction_for_the_hole's_images_already_included_eV": -0.02}}, {"line": "C 1s", "atom": "C4", "which_is": "C in NiCp2, bonded to H and 2 C", "atoms_like_it_with_itself": 3, "bond_lengths_ang": {"H": [1.08], "C": [1.4, 1.41]}, "height_over_the_clean_face's_outermost_heavy_atom_ang": 3.3, "binding_energy_eV": {"r²SCAN": 283.76, "RPBE": 283.72, "PBEsol": 283.83}, "shifts": [{"from": "free CH4's C bonded to 4 H", "eV": {"r²SCAN": -1.79, "RPBE": -2.07, "PBEsol": -1.81}, "initial-state_part_in_r²SCAN_eV": 2.45, "final-state_part_in_r²SCAN_eV": -4.24}], "in_r²SCAN": {"bader_charge_without_and_with_the_hole_e": [-0.04, -1.23], "species'_gain_of_bader_electrons_with_the_hole": 0.86, "range_of_the_like_atoms'_initial-state_shifts_from_this_one_eV": [-0.32, 0.09], "correction_for_the_hole's_images_already_included_eV": -0.01}}, {"line": "Co 2p3/2", "atom": "Co5", "which_is": "surface Co bonded to H and 7 Si, and to C of the species", "atoms_like_it_with_itself": 1, "bond_lengths_ang": {"H": [1.7], "Si": "2.28 to 2.42", "species C": [2.19]}, "height_over_the_clean_face's_outermost_heavy_atom_ang": -0.4, "binding_energy_eV": {"r²SCAN": 778.45, "RPBE": 778.5, "PBEsol": 778.51}, "shifts": [{"from": "the substrate's own line", "eV": {"r²SCAN": -0.09, "RPBE": -0.1, "PBEsol": -0.09}, "initial-state_part_in_r²SCAN_eV": 0.06, "final-state_part_in_r²SCAN_eV": -0.15}], "in_r²SCAN": {"bader_charge_without_and_with_the_hole_e": [-0.78, -0.54], "correction_for_the_hole's_images_already_included_eV": 0.0}}, {"line": "Si 2p3/2", "atom": "Si6", "which_is": "surface Si bonded to 3 Co and 3 Si, and to C of the species", "atoms_like_it_with_itself": 1, "bond_lengths_ang": {"Co": [2.24, 2.24, 2.28], "Si": [2.57, 2.57, 2.57], "species C": [2.0]}, "height_over_the_clean_face's_outermost_heavy_atom_ang": -0.1, "binding_energy_eV": {"r²SCAN": 99.27, "RPBE": 99.36, "PBEsol": 99.46}, "shifts": [{"from": "the substrate's own line", "eV": {"r²SCAN": -0.12, "RPBE": -0.14, "PBEsol": -0.12}, "initial-state_part_in_r²SCAN_eV": -0.04, "final-state_part_in_r²SCAN_eV": -0.08}], "in_r²SCAN": {"bader_charge_without_and_with_the_hole_e": [0.95, -0.07], "correction_for_the_hole's_images_already_included_eV": 0.0}}, {"line": "Co 2p3/2", "atom": "Co7", "which_is": "surface Co bonded to 7 Si, and to Ni of the species", "atoms_like_it_with_itself": 1, "bond_lengths_ang": {"Si": "2.26 to 2.36", "species Ni": [2.77]}, "height_over_the_clean_face's_outermost_heavy_atom_ang": -0.5, "binding_energy_eV": {"r²SCAN": 778.28, "RPBE": 778.33, "PBEsol": 778.33}, "shifts": [{"from": "the substrate's own line", "eV": {"r²SCAN": -0.26, "RPBE": -0.28, "PBEsol": -0.27}, "initial-state_part_in_r²SCAN_eV": -0.1, "final-state_part_in_r²SCAN_eV": -0.16}], "in_r²SCAN": {"bader_charge_without_and_with_the_hole_e": [-0.99, -0.71], "correction_for_the_hole's_images_already_included_eV": 0.0}}, {"line": "Si 2p3/2", "atom": "Si8", "which_is": "surface Si bonded to 3 Co and Si, and to Ni of the species", "atoms_like_it_with_itself": 1, "bond_lengths_ang": {"Co": [2.23, 2.26, 2.31], "Si": [2.57], "species Ni": [2.3]}, "height_over_the_clean_face's_outermost_heavy_atom_ang": 0.1, "binding_energy_eV": {"r²SCAN": 98.86, "RPBE": 99.0, "PBEsol": 99.12}, "shifts": [{"from": "the substrate's own line", "eV": {"r²SCAN": -0.53, "RPBE": -0.5, "PBEsol": -0.46}, "initial-state_part_in_r²SCAN_eV": -0.38, "final-state_part_in_r²SCAN_eV": -0.15}], "in_r²SCAN": {"bader_charge_without_and_with_the_hole_e": [0.58, -0.37], "correction_for_the_hole's_images_already_included_eV": 0.0}}], "agreement_of_the_functionals": {"shifts_whose_sign_they_agree_on": 7, "shifts_whose_sign_they_disagree_on": 0, "other_shifts_within_0.1_eV_of_zero_in_one_or_more": 1, "their_mean_span": "0.13 eV, or 12% of the shifts' mean size"}, "clean_face's_top_atoms'_binding_energies_in_r²SCAN_eV": ["Si bonded to 3 Co and 3 Si, 0.0 Å deep: 98.54", "Co bonded to 7 Si, 0.7 Å deep: 778.24", "Si bonded to 4 Co and 3 Si, 1.4 Å deep: 99.23", "Si bonded to 4 Co, 2.9 Å deep: 99.33"], "structure": {"about": "In Å, with z along the outward normal. The atoms with lines are numbered, and the rest of the species and the slab's nearest atoms follow.", "cell_ang": [[11.259, 0.0, 0.0], [-5.629, 9.75, 0.0], [0.0, 0.0, 23.0]], "atoms": ["Ni1 0.00 0.00 0.00", "C2 -0.24 -2.97 -0.55", "C3 0.54 1.76 1.11", "C4 1.08 -2.57 1.30", "Co5 -1.17 -2.53 -2.48", "Si6 0.79 -3.64 -2.12", "Co7 0.76 0.72 -2.56", "Si8 -1.18 -0.27 -1.95", "C -0.81 1.79 0.60", "C -1.55 0.73 1.22", "C -0.65 0.01 2.02", "C 0.64 0.65 1.96", "H 1.33 2.44 0.84", "H -1.20 2.53 -0.07", "H -2.59 0.51 1.04", "H -0.88 -0.89 2.57", "H 1.53 0.31 2.46", "C -0.28 -4.11 0.36", "C 0.54 -3.86 1.44", "C 0.59 -1.96 0.15", "H -0.86 -5.00 0.17", "H 0.76 -4.56 2.23", "H 1.82 -2.13 1.97", "H 1.27 -1.28 -0.42", "H -1.33 -2.61 -0.79", "Co -3.02 0.73 -2.71", "Co 0.76 -5.76 -2.81", "Co 2.62 -2.52 -2.77", "Si 2.69 -0.36 -2.09", "Si 0.77 2.94 -2.08", "Si -3.13 -3.64 -2.05", "Si 0.71 -1.43 -3.44", "Si 2.61 1.81 -3.47", "Si -3.00 -1.45 -3.45", "Si -1.12 1.80 -3.47", "Si 0.74 0.73 -4.92", "Si -1.14 -4.67 -3.47", "Si -1.14 -2.52 -4.90", "Si 2.68 -4.70 -3.51", "Si 2.60 -6.85 -2.11", "Si -1.11 -6.85 -2.10", "Co -1.12 3.97 -2.71"]}, "run_times": ["the ground state of a slab in VASP, in PBEsol and then RPBE and then r²SCAN (102 atoms): 2,020 s on 16 vCPUs (Intel Xeon).", "a core hole of a slab in VASP, in PBEsol and then RPBE and then r²SCAN, 8 runs (102 atoms): 1,370 to 2,385 s each on 16 vCPUs (AMD EPYC, Intel Xeon)."]}